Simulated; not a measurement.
{"formula": "SrAu3Ge3", "space_group": "P2_1/m", "property": "Bader charges", "method": {"name": "r²SCAN, with Bader's analysis of the density", "program": "our DFT code", "known_error": "In our tests on over 100 crystals, our DFT code's and VASP's mean charges of an element differed by 0.01 e in the median, and by about 0.3 e at most, in perchlorates, where our DFT code's match a calculation with all the electrons."}, "notes": ["Sites are numbered by element in the order of the structure's list, and are given only where an element's atoms differ by 0.05 e or more.", "A Bader charge is not an oxidation state: in a salt it's usually smaller, and in an alloy it also counts how the atoms share the space.", "Our own script averages the atoms' charges, and gives any maximum of the density on a bond between two like atoms of a non-metal or metalloid to those atoms.", "Electrons between the atoms, as in an electride, count as an atom's unless the density has a maximum there.", "The values leave out spin–orbit coupling."], "structure": {"cell": {"a": 8.146, "b": 4.629, "c": 9.464, "beta": 112.38}, "sites": [["Sr", "2e", 0.1468, 0.25, 0.2838], ["Au", "2e", 0.1372, 0.25, 0.9176], ["Au", "2e", 0.556, 0.25, 0.7087], ["Au", "2e", 0.8932, 0.25, 0.4838], ["Ge", "2e", 0.2232, 0.25, 0.6861], ["Ge", "2e", 0.5681, 0.25, 0.4236], ["Ge", "2e", 0.8071, 0.25, 0.9656]], "relaxed_in": "r²SCAN", "starting_structure": "a calculated one from the Alexandria database"}, "values": {"mean_charges_e": {"Sr": 1.44, "Au": -0.77, "Ge": 0.29}, "charges_of_unlike_sites_e": {"Ge1": 0.39, "Ge2": 0.26, "Ge3": 0.22}, "mean_basin_volumes_Å3": {"Sr": 18.1, "Au": 27.7, "Ge": 20.7}}, "ground_state": {"method": "r²SCAN", "program": "our DFT code", "energy_above_hull_meV_per_atom": 137, "magnetic_order": "none"}, "run_times": {"this_property": ["Our DFT code, r²SCAN single point with Bader charges (14 atoms, 270 k-points): 36 s on 16 vCPUs (Intel Xeon)."]}}